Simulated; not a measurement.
{"fragment": "CH2CH(CH)O", "formula": "C3H4O", "face": "Mo(321)", "about": "Part of a network of reactions for the thermal atomic layer deposition of Mo on itself. The slab was cut from the crystal at rev-vdW-DF2's lattice (a = 3.149 Å), and is 8.2 Å thick, with its lowest 45% of atoms held. It has narrow (110) terraces, between close-packed steps. In rev-vdW-DF2's tests of this slab with Cl, CO and an adatom, a finer k-mesh than the energies' moved an energy of adsorption by up to 0.02 eV (0.9%), a wider cell (where the site was the same) by 0.010 eV (0.5%), and more held layers by 0.007 eV (0.4%), where the percentages are of those energies' mean size.", "method": "Plane-wave PAW DFT. rev-vdW-DF2 made the structures and vibrations, from starts that learned potentials proposed, and r²SCAN+rVV10, optB88-vdW and RPBE are single points on those structures. optB88-vdW is close kin to rev-vdW-DF2, so their agreement shows little, and RPBE has no dispersion, so it binds large fragments too weakly. A star marks what is adsorbed. Each fragment is alone in its cell on a clean face, where a film that grows is crowded and rough. Energies are electronic, with no zero-point energy unless they say so. The slab is Mo66, with its lowest 30 atoms held, in a cell of 1.11 nm² by 25 Å, with a dipole correction. Its k-mesh is 2×2 shifted for structures and 3×3 for energies, which are extrapolated from a Gaussian smearing of 0.2 eV. Each energy had a search for lower electronic states. rev-vdW-DF2's also tested for a magnet, and the other methods have spin only where it found one. Free molecules and solids were relaxed in rev-vdW-DF2 too, in cells and meshes of their own, and each method has one cutoff for them and the slab. Atoms count as bonded within 1.22 times the sum of their covalent radii plus 0.1 Å, and hollows of different stacking aren't told apart. Wavenumbers are with the slab held still, so by the reduced mass the stretch of a bond to one of its atoms is too low, by up to about half where that atom is much the lighter.", "search": "The learned potential PET-MAD relaxed 112 starts, which were made by docking it at random sites. It then tried 64 changes to the lowest. Another learned potential relaxed 144 more starts. DFT relaxed 5 of the proposed structures.", "known_errors": ["Against 9 binding energies of H, O and small molecules on Ru, Rh and Ir, derived from measurements, the mean absolute error was 0.33 eV (29% of the mean size) in rev-vdW-DF2, 0.49 (43%) in r²SCAN+rVV10, 0.33 (29%) in optB88-vdW and 0.29 (25%) in RPBE. In rev-vdW-DF2, all of them were too strong. RPBE's error is mostly that of NH₃ and two alkanes, which it binds too weakly or not at all. In rev-vdW-DF2, 7 differences between them of over 0.2 eV (0.61 on average) were 25% off, and 100% had the right sign. So rev-vdW-DF2 missed our pass mark (0.2 eV and 25%, with differences under 50% off and 85% right in sign). Trends between faces are barely tested. No measured case had a halogen, a precursor or a large ligand, or was on Mo or a compound.", "A random 75 early fragments were searched again, about three times as hard and from another seed. In rev-vdW-DF2 that found a state over 0.1 eV lower (3% of a mean formation energy) in 6 of them, by at most 0.8 eV. The larger ones among them had had about 50 to 65 starts on PET-MAD, where later ones have 112."], "first_starts_that_became_something_else_on_PET-MAD": {"CH2C(CH)O* + H*": 19, "CH2CHCH* + O*": 9, "CH2CHCHO*": 4, "cyclo[CH(O)CH2CH]*": 4, "others": 11}, "formation_energy_eV": {"reaction": "3 CH4(g) + H2O(g) → CH2CH(CH)O* + 5 H2(g)", "rev-vdW-DF2": 1.4, "r²SCAN+rVV10": 1.56, "optB88-vdW": 1.43, "RPBE": 3.21, "range": "1.81 eV, 95% of their mean size (0.16 eV without RPBE)", "signs": "agree"}, "in_rev-vdW-DF2": {"bonded": "C to 3 Mo; C to 2 Mo; O to 3 Mo", "bonds_to_the_slab_Å": {"C1–Mo(s)": [2.23, 2.36, 2.44], "C5–Mo(s)": [2.31, 2.37], "O8–Mo(s)": [2.1, 2.18, 2.2]}, "own_bonds_Å": {"C1–H2": 1.1, "C1–C3": 1.54, "C3–H4": 1.11, "C3–C5": 1.53, "C5–H6": 1.11, "C5–H7": 1.12, "C3–O8": 1.47}, "bader_charge_e": -1.75, "bader_charges_e": {"C1": -0.65, "H2": -0.0, "C3": 0.42, "H4": 0.02, "C5": -0.43, "H6": 0.02, "H7": -0.01, "O8": -1.12}, "work_function_eV": {"clean": 4.45, "with_it": 4.12}, "d_band_centre_of_the_bonded_atoms_when_clean_eV": -0.2, "largest_move_of_a_slab_atom_Å": 0.18, "wavenumbers_cm-1": "199 236 248 305 346 388 410 474 523 671 724 794 853 950 1028 1043 1108 1225 1241 1317 2725 2868 2918 2946", "poses_and_their_eV_above_it_on_the_structures_mesh": [["C to 3 Mo; C to 2 Mo; O to 3 Mo", 0.0], ["C to 3 Mo (×2); H to 1 Mo (×2); O to 2 Mo", 0.11], ["C to 3 Mo; C to 2 Mo; O to 2 Mo", 0.12], ["C to 3 Mo; H to 1 Mo; C to 1 Mo; C to 2 Mo; O to 2 Mo", 0.15], ["C to 3 Mo; H to 1 Mo; C to 1 Mo; C to 2 Mo; O to 2 Mo", 0.21]], "structure_Å": "C1 0.00 0.00 0.68; H2 0.69 -0.50 1.38; C3 -0.94 1.00 1.37; H4 -0.48 1.50 2.24; C5 -2.33 0.41 1.65; H6 -2.28 -0.26 2.53; H7 -3.03 1.23 1.96; O8 -1.07 2.04 0.33; Mo(s) -0.03 -0.57 -1.47; Mo(s) 0.87 1.77 -0.62; Mo(s) -2.01 -1.23 0.05; Mo(s) -4.08 0.49 0.07; Mo(s) -2.08 1.33 -1.50; Mo(s) -1.11 3.88 -0.67"}, "run_times": ["a search for a fragment's poses with the learned potential PET-MAD (74 atoms): 324 s on 16 vCPUs (AMD EPYC).", "relaxations with a learned potential, and not DFT (74 atoms): 15 s on one shared H100.", "rev-vdW-DF2 relaxation of a slab, 6 runs (66 to 74 atoms): 29 to 192 s each on 16 vCPUs (AMD EPYC, Intel Xeon).", "rev-vdW-DF2 single point on a slab, with a search for lower electronic states, 3 runs (66 to 74 atoms): 16 to 311 s each on 16 vCPUs (AMD EPYC).", "r²SCAN+rVV10 single point on a slab, with a search for lower electronic states, 2 runs (66 to 74 atoms): 117 to 241 s each on 16 vCPUs (AMD EPYC, Intel Xeon).", "optB88-vdW single point on a slab, with a search for lower electronic states, 2 runs (66 to 74 atoms): 36 to 95 s each on 16 vCPUs (AMD EPYC, Intel Xeon).", "RPBE single point on a slab, with a search for lower electronic states, 2 runs (66 to 74 atoms): 34 to 45 s each on 16 vCPUs (AMD EPYC).", "rev-vdW-DF2 force constants of an adsorbate by finite differences in the DFT code, 2 runs (74 atoms): 1,150 to 1,159 s each on 16 vCPUs (Intel Xeon)."]}